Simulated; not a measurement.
{"formula": "MgCrN2", "space_group": "Pna2_1", "property": "orbital make-up of the electronic states", "method": {"name": "r²SCAN, with Löwdin's projections of the states", "program": "our DFT code", "known_error": "In our tests on 61 crystals, our DFT code and VASP agreed within 0.05 eV on a centre and 1 point on a share nine times in ten, but another choice of orbitals often changes a share by 10 to 60% of itself, and typically moves a centre by 0.1 eV, or by 0.3 for an early metal's d and 0.7 for a metal's p."}, "notes": ["Our DFT code projects the states on free atoms' orbitals, made orthogonal by Löwdin's method, and our own script averages over energy, so counts and shares are approximate.", "A shell's centre is the mean energy of the middle 80% of its filled states, over all its element's atoms, and its marks are the means around their 10% and 90% points. Its count includes its share of the bonds, so a formally empty shell has one too.", "What a shell has below the lowest energy that is counted, as in the 2s bands of N, O and F, is left out, so its count can be short.", "Energies are from the Fermi level, and states are counted down to −12 eV. A shell may have gaps between its marks, so its centre is a mean and needn't be a level. Weight in a distant band can pull a mark far out, and the centre too.", "Densities of states are of both spins, and are converged to about 5%, except beside narrow peaks and in dips. Those at the Fermi level are averaged over about 0.1 eV, so beside a steep edge they take in its tail.", "The rest of the states lies in shells that aren't named, such as most elements' outer s, or in no orbital, as between the atoms. Most metals' empty p shells aren't projected on, so their neighbours' counts and shares take in part of that weight.", "The remaining notes are on the crystal's structure and ground state.", "r²SCAN can give a metal moments that are too large, or that the real one lacks, and can choose the wrong order."], "caution": "The crystal's structure or ground state is in some doubt; see the notes after the results.", "values": {"filled_shells": {"Cr 3d": {"electrons_per_atom": 4.3, "centre_eV": -3.65, "lower_mark_eV": -5.8, "upper_mark_eV": -0.8}, "N 2p": {"electrons_per_atom": 4.4, "centre_eV": -4.22, "lower_mark_eV": -5.8, "upper_mark_eV": -2.4}}, "states_at_the_fermi_level_per_eV_per_atom": 0.11, "mean_states_per_eV_per_atom_in_ranges_from_the_fermi_level": {"−1.5 to 0 eV": 0.3, "−0.3 to 0 eV": 0.22, "0 to 0.3 eV": 0.062, "0 to 1.5 eV": 0.34}, "shares_at_the_fermi_level_percent": {"Cr 3d": 57, "N 2p": 34, "the rest": 9}, "states_at_the_fermi_level_per_eV_per_atom_of_its_element": {"Cr 3d": 0.24, "N 2p": 0.073}}, "structure": {"cell": {"a": 5.621, "b": 6.552, "c": 5.062}, "sites": [["Mg", "4a", 0.09, 0.1222, 0], ["Cr", "4a", 0.0739, 0.6278, 0.0091], ["N", "4a", 0.0604, 0.6056, 0.3745], ["N", "4a", 0.1039, 0.1443, 0.4183]], "relaxed_in": "r²SCAN", "starting_structure": "a calculated one from the Materials Project"}, "ground_state": {"method": "r²SCAN", "program": "our DFT code", "energy_above_hull_meV_per_atom": 55, "magnetic_order": "ferromagnetic"}, "notes_on_the_results": {"notes": ["Within 1.5 eV of the Fermi level the density of states, per eV and atom and averaged over about 0.1 eV, is highest (0.87) at +1.40 eV. Within 1.5 eV of the Fermi level it is lowest (0.058) at +0.15 eV.", "The remaining notes are on the crystal's structure and ground state.", "Another structure of this formula, one built by analogy with a form of MgMnN₂, in space group C2/m, lies 21 meV per atom below the crystal.", "The ground state's bands, in r²SCAN, touch or overlap only slightly, and that functional can close a real gap."]}, "run_times": {"this_property": ["Our DFT code, r²SCAN single point with density of states (16 atoms, 294 k-points, 1,560-point k-mesh for the density of states, spin-polarised): 2.0 min on 16 vCPUs (AMD EPYC)."]}}